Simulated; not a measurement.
{"case": "Bi in place of Si at the interface of NiSi(212) on Si(001)", "method": "The results below are calculated by density functional theory, and not measured. Each follows the name of its functional. The learned potential PET-MAD relaxed 269 starting structures. From its lowest and displacements of the best, r²SCAN in our DFT code (PAW, 500 eV, Gaussian smearing of 0.1 eV) relaxed 31 to 0.02 eV/Å on a shifted 3×3 k-mesh, and gave the listed sites' values on 6×6. The slab has a dipole correction. Its two ends are held, at the distance that PET-MAD's relaxation or else the clean cell gave, unless r²SCAN's stress across it was over 0.3 GPa and so reset that. HSE06, also in our DFT code, ran on the whole cell at r²SCAN's structures. Its value is its difference from r²SCAN on 4×4, added to r²SCAN's. Taking that on 3×3 instead moves the energies and shifts that are given by up to 0.01 eV. For 4 of HSE06's sites our DFT code warned that a state with a gap or unpaired electrons might lie lower, which wasn't pursued. Band edges are the bulk crystal's in the same functional, placed in the cell by the potential at its atoms. For the lower density, only each region's lowest site, and any undistorted rival of a distorted one, were relaxed again by r²SCAN in a wider cell, with spin where they had it and values on 3×3. The meshes leave a change of under about 0.03 eV between the densities unresolved. A site has spin only where a moment is given. Nothing has spin–orbit coupling.", "check_against_measurements": "This method failed its check against measurements: r²SCAN missed 14 segregation and partition energies at silicides and germanides by 0.46 eV (root mean square), against 0.28 eV for guessing zero, though nearly all of those rest on one study each and about half weren't at equilibrium. Its shifts at the lowest site missed 22 measured changes in the effective barrier, mostly at unknown densities of dopant, by 0.26 eV, against 0.29 eV for guessing no change, and had the right sign for only 11 of the 15 that were 0.1 eV or more. No measurement tested the segregation energy from the semiconductor's interior, which site is lowest, the barriers themselves, or any value in HSE06 or at the lower density.", "numerical_checks": "In 24 cases at contacts, r²SCAN single points in VASP came within 0.08 eV of our DFT code's for one segregation energy each and any shift, and a finer k-mesh moved those by up to 0.04 eV. A longer search found no lower site for that energy but for a form of Se in Si that only a dense sheet can take. A slab thinner by a fifth moved four dopants' energies at one contact by up to 0.07 eV from the semiconductor's interior and 0.13 eV from the metal's.", "limits": "This is one ordered interface at 0 K, with one dopant atom in each cell. It has no steps, dislocations, vacancies, clusters or second phases, which can dominate a real sample, and nothing tests whether so much of the dopant would dissolve.", "interface": "Calculated figures here are r²SCAN's, unless another method is named. NiSi (MnP type, space group Pnma, with a = 5.11, b = 3.35 and c = 5.57 Å before straining) is laid with its (212) face on Si(001), and its [−1 0 1] direction along the semiconductor's [1 −1 0]. The semiconductor has r²SCAN's own lattice, and the contact is strained to fit it, by +2.0% along that direction and +0.2% across it, with a shear strain of 2.2%. That leaves it under a mean tension of 3.0 GPa, which a relaxed film lacks. That stress lowers a dopant's energy inside the contact by about 0.09 eV for each 5 Å³ that it adds, and does the opposite for one that shrinks the crystal. This orientation was picked because it fits a small cell, and needn't be the one in which a real film grows. The Si ends in a plane of 3 Si (a whole one has 4), with 1 bond between those atoms. The next plane has 1 Ni, and the one over it 4 Ni and 4 Si. At the interface, 1 Ni lies off the contact's own sites, and is counted with it. The bonds from the semiconductor to the contact, up to 1.2 times the sum of the covalent radii, are 10 Si–Ni of 2.25 to 2.44 Å and 2 Si–Si of 2.50 to 2.63 Å. The slab has 29 Å of the semiconductor under 17 Å of the contact. The contact's far face is held on the strained crystal's sites, and is bare. Hydrogen closes every bond of the semiconductor's far face. The learned potential PET-MAD searched over where each crystal ends and how the two lie, with single atoms of Ni and Si added or removed, and r²SCAN relaxed 10 of its lowest structures. The lowest of those was taken. Short anneals with that potential then found no lower arrangement of the same atoms. The search may have missed a lower structure, and kept only abrupt ones, so any mixing or further reaction of the two crystals is left out. The structure wasn't compared with a measured one.", "definitions": "The segregation energy is that of the cell with Bi on the lowest site found at the interface, less that with it on the lowest found in one side's interior, both in place of Si. It is negative where the dopant prefers the interface, which reaches from about 3.4 Å under the boundary to 3.8 Å over it. The boundary is the height at which Si, below, meets NiSi. The energies in sites count from that lowest site at the interface. Every cell is neutral and has one dopant, so in an interior too the dopants form a sheet. Its carriers can pass to the other side, 1 to 2 nm away, so that reference isn't a bulk crystal's at a set Fermi level. The shift is the doped cell's barrier for electrons less the clean cell's, from the electrostatic potential at the deep atoms of each side, so that it includes any band bending in the first 1 to 2 nm. The barrier for holes changes by as much the other way. A barrier lies between the Fermi level and a band edge of bulk Si, and is negative where the Fermi level is in that band. Bi was also tried in place of Ni or as an interstitial, with DFT only where the potential put that near the lowest. Sites that replace different atoms are compared at the chemical potentials that the crystals Si and NiSi set.", "warnings": ["In r²SCAN the fit leaves NiSi under a mean tension of 3.0 GPa, which can move a misfitting dopant's energy there by tenths of an eV from a relaxed film's.", "Some of these results are doubtful; see the notes after them."], "dopant_density_in_1e14_per_cm2": 1.69, "segregation_energy_eV": {"from the interior of Si": {"r2SCAN": -1.04, "HSE06": -1.12}, "from the interior of NiSi": {"r2SCAN": -1.83, "HSE06": -1.65}}, "electron_barrier_shift_eV": {"r2SCAN": -0.18, "HSE06": -0.22}, "lowest_site_at_the_interface": {"relaxed_in": "r2SCAN", "place": "the first atomic layer of Si", "sort": "in place of Si", "height_over_the_boundary_A": -0.1, "neighbours": "2 Ni at 2.51 to 2.64 Å and 2 Si at 2.66 to 2.78 Å", "replaces_atom": 95}, "partition_energy_eV": {"inside NiSi less inside Si": {"r2SCAN": 0.8, "HSE06": 0.53}}, "barriers_eV": {"r2SCAN": {"clean": {"for electrons": 0.57, "for holes": 0.21}, "doped": {"for electrons": 0.39, "for holes": 0.39}}, "HSE06": {"clean": {"for electrons": 0.75, "for holes": 0.4}, "doped": {"for electrons": 0.53, "for holes": 0.62}}}, "at_a_lower_density_in_r2SCAN": {"dopant_density_in_1e14_per_cm2": 0.56, "segregation_energy_eV": {"from the interior of Si": -0.89, "from the interior of NiSi": -1.78}, "electron_barrier_shift_eV": -0.06, "neighbours_at_the_interface": "2 Ni at 2.51 to 2.62 Å and 2 Si at 2.65 to 2.77 Å"}, "sites": [{"relaxed_in": "r2SCAN", "place": "the interior of Si", "sort": "in place of Si", "height_over_the_boundary_A": -13.6, "neighbours": "4 Si at 2.64 Å", "replaces_atom": 44, "counts_as_the_interface": false, "energy_eV": {"r2SCAN": 1.04, "HSE06": 1.12}, "raises_the_upper_ends_levels_against_the_lowers_by_eV": {"r2SCAN": 0.61}}, {"relaxed_in": "r2SCAN", "place": "the seventh atomic layer of Si", "sort": "in place of Si", "height_over_the_boundary_A": -8.2, "neighbours": "4 Si at 2.63 to 2.64 Å", "replaces_atom": 48, "counts_as_the_interface": false, "energy_eV": {"r2SCAN": 0.92}, "raises_the_upper_ends_levels_against_the_lowers_by_eV": {"r2SCAN": 0.58}}, {"relaxed_in": "r2SCAN", "place": "the third atomic layer of Si", "sort": "in place of Si", "height_over_the_boundary_A": -2.6, "neighbours": "4 Si at 2.64 to 2.67 Å", "replaces_atom": 79, "counts_as_the_interface": true, "energy_eV": {"r2SCAN": 0.3, "HSE06": 0.32}, "electron_barrier_shift_eV": {"r2SCAN": -0.48, "HSE06": -0.57}}, {"relaxed_in": "r2SCAN", "place": "the second atomic layer of Si", "sort": "in place of Si", "height_over_the_boundary_A": -1.4, "neighbours": "2 Ni at 2.63 to 2.71 Å and 3 Si at 2.65 to 2.92 Å", "replaces_atom": 89, "counts_as_the_interface": true, "energy_eV": {"r2SCAN": 0.23}, "electron_barrier_shift_eV": {"r2SCAN": -0.34}}, {"relaxed_in": "r2SCAN", "place": "the second atomic layer of Si", "sort": "in place of Si", "height_over_the_boundary_A": -1.3, "neighbours": "4 Si at 2.64 to 2.74 Å", "replaces_atom": 94, "counts_as_the_interface": true, "energy_eV": {"r2SCAN": 0.09, "HSE06": 0.15}, "electron_barrier_shift_eV": {"r2SCAN": -0.25, "HSE06": -0.31}}, {"relaxed_in": "r2SCAN", "place": "the first atomic layer of Si", "sort": "in place of Si", "height_over_the_boundary_A": -0.4, "neighbours": "3 Ni at 2.65 to 2.86 Å and 3 Si at 2.68 to 2.98 Å", "replaces_atom": 90, "moved_off_that_site_A": 0.4, "largest_move_of_another_atom_A": 0.9, "counts_as_the_interface": true, "energy_eV": {"r2SCAN": 0.26}, "electron_barrier_shift_eV": {"r2SCAN": -0.14}}, {"relaxed_in": "r2SCAN", "place": "the first atomic layer of Si", "sort": "in place of Si", "height_over_the_boundary_A": -0.1, "neighbours": "2 Ni at 2.51 to 2.64 Å and 2 Si at 2.66 to 2.78 Å", "replaces_atom": 95, "counts_as_the_interface": true, "energy_eV": {"r2SCAN": 0.0, "HSE06": 0.0}, "electron_barrier_shift_eV": {"r2SCAN": -0.18, "HSE06": -0.22}}, {"relaxed_in": "r2SCAN", "place": "the interior of NiSi", "sort": "in place of Si", "height_over_the_boundary_A": 7.3, "neighbours": "6 Ni at 2.49 to 2.57 Å and 2 Si at 2.89 to 2.91 Å", "replaces_atom": 135, "counts_as_the_interface": false, "energy_eV": {"r2SCAN": 1.92}}, {"relaxed_in": "r2SCAN", "place": "the interior of NiSi", "sort": "in place of Si", "height_over_the_boundary_A": 10.1, "neighbours": "6 Ni at 2.49 to 2.58 Å and 2 Si at 2.88 to 2.90 Å", "replaces_atom": 141, "counts_as_the_interface": false, "energy_eV": {"r2SCAN": 1.83, "HSE06": 1.65}}], "change_in_an_electrons_potential_energy": {"about": "In r²SCAN, with the dopant on that lowest site: the median over the other atoms in slices of 4 Å, against the deep atoms of Si.", "height_over_the_boundary_A": [-29, -26, -22, -18, -14, -10, -5, -2, 2, 6, 10, 14, 16], "eV": [0.0, 0.0, 0.0, 0.0, 0.0, 0.0, -0.01, 0.0, 0.16, 0.17, 0.18, 0.18, 0.18]}, "structures": {"about": "Cartesian positions in Å, both relaxed in r²SCAN. The doped one has the lowest site at the interface, and began from PET-MAD's relaxed structure. Atoms count from 1.", "cell": [[-7.6993, 0.0, 0.0], [-3.8496, -7.6993, 0.0], [0.0, 0.0, 59.5363]], "boundary_z": 36.39, "held_atoms": [1, 2, 9, 10, 17, 18, 25, 26, 33, 34, 35, 36, 37, 38, 39, 40, 161, 164, 165, 166, 169, 170, 171, 172, 173, 174, 175, 176], "clean": ["Si -7.377 -7.694 7.873", "Si -7.724 -5.769 9.159", "Si -1.946 -1.920 10.518", "Si -5.757 -7.696 11.877", "Si -7.681 -3.847 13.237", "Si -7.682 -1.923 14.598", "Si -5.757 -5.773 15.958", "Si -5.755 -3.849 17.320", "Si -11.227 -7.695 7.873", "Si -3.875 -5.770 9.158", "Si -5.796 -1.920 10.518", "Si -9.607 -7.695 11.877", "Si -3.832 -3.847 13.237", "Si -3.833 -1.923 14.598", "Si -9.607 -5.773 15.959", "Si -9.605 -3.849 17.320", "Si -3.527 -3.844 7.874", "Si -3.876 -1.919 9.159", "Si -9.645 -5.771 10.518", "Si -9.607 -3.846 11.877", "Si -7.681 -7.697 13.238", "Si -7.682 -5.772 14.598", "Si -1.907 -1.924 15.959", "Si -5.755 -7.698 17.319", "Si -7.377 -3.844 7.873", "Si -7.725 -1.919 9.159", "Si -5.795 -5.770 10.518", "Si -5.757 -3.846 11.877", "Si -11.531 -7.697 13.238", "Si -3.833 -5.772 14.598", "Si -5.757 -1.924 15.959", "Si -9.605 -7.698 17.319", "H -5.904 -7.695 7.668", "H -7.946 -7.692 6.501", "H -9.753 -7.694 7.671", "H -4.094 -7.695 6.500", "H -4.093 -3.845 6.500", "H -2.054 -3.844 7.674", "H -5.904 -3.844 7.670", "H -7.947 -3.843 6.502", "Si -11.530 -7.699 18.680", "Si -3.829 -5.776 20.042", "Si -5.753 -1.924 21.401", "Si -9.601 -7.703 22.767", "Si -3.828 -3.851 24.120", "Si -3.823 -1.931 25.486", "Si -9.600 -5.771 26.834", "Si -9.601 -3.866 28.220", "Si -7.690 -7.689 29.552", "Si -7.680 -7.699 18.680", "Si -7.679 -5.776 20.042", "Si -1.903 -1.926 21.402", "Si -5.751 -7.702 22.764", "Si -7.676 -3.851 24.122", "Si -7.679 -1.932 25.491", "Si -5.747 -5.774 26.849", "Si -5.742 -3.851 28.215", "Si -11.513 -7.702 29.552", "Si -7.680 -3.850 18.682", "Si -7.678 -1.925 20.040", "Si -5.753 -5.776 21.403", "Si -5.752 -3.849 22.760", "Si -11.527 -7.705 24.128", "Si -3.828 -5.774 25.480", "Si -5.748 -1.931 26.844", "Si -9.601 -7.695 28.184", "Si -3.824 -3.864 29.592", "Si -3.830 -3.850 18.681", "Si -3.828 -1.925 20.041", "Si -9.603 -5.778 21.404", "Si -9.601 -3.852 22.761", "Si -7.674 -7.702 24.127", "Si -7.671 -5.774 25.483", "Si -1.904 -1.935 26.858", "Si -5.752 -7.701 28.208", "Si -7.667 -3.858 29.573", "Si -7.673 -5.781 30.939", "Si -1.893 -1.842 32.259", "Si -1.921 -0.033 33.807", "Si -7.725 -3.847 34.862", "Si -7.108 -1.966 36.238", "Si -3.838 -5.808 30.947", "Si -5.738 -1.946 32.276", "Si -5.728 -0.011 33.618", "Si -3.830 -3.608 34.994", "Si -3.823 -1.906 30.912", "Si -9.602 -5.762 32.290", "Si -1.951 -3.760 33.565", "Si -3.908 -0.290 35.123", "Si -8.212 -5.750 36.138", "Si -7.661 -1.921 30.914", "Si -5.762 -5.854 32.329", "Si -5.729 -3.911 33.626", "Si -11.432 -7.674 35.041", "Si -10.569 -6.046 36.576", "Ni -6.897 -5.367 38.033", "Ni -3.077 -3.878 37.142", "Ni -7.942 -7.591 37.491", "Ni -8.204 -1.398 38.311", "Si -5.873 -1.203 38.273", "Si -8.507 -3.631 37.724", "Si -5.280 -4.060 37.338", "Si -2.670 -1.709 37.620", "Ni -2.820 -0.669 39.616", "Ni -10.648 -6.893 38.771", "Ni -4.331 -2.768 39.102", "Ni -8.155 -4.220 39.983", "Si -5.847 -4.345 39.821", "Si -8.397 -6.486 39.433", "Si -5.206 -6.786 38.836", "Si -2.708 -4.663 39.238", "Ni -2.733 -3.526 41.203", "Ni -6.566 -2.107 40.350", "Ni -4.191 -5.724 40.759", "Ni -8.012 -7.115 41.625", "Si -5.729 -7.259 41.431", "Si -4.363 -1.663 41.088", "Si -1.151 -1.999 40.525", "Si -10.225 -7.557 40.921", "Ni -6.477 -4.987 41.985", "Ni -7.895 -0.906 42.393", "Si -8.768 -4.878 42.161", "Si -6.260 -2.751 42.542", "Ni -4.678 -2.037 36.473", "Ni -10.320 -6.427 42.876", "Ni -4.034 -2.349 43.256", "Si -1.755 -2.447 43.057", "Si -4.245 -4.582 42.702", "Ni -6.358 -1.612 44.496", "Ni -2.521 -0.196 43.626", "Ni -7.794 -3.798 44.019", "Ni -3.928 -5.229 44.879", "Si -9.342 -5.340 44.708", "Si -4.144 -7.473 44.362", "Si -4.798 -0.085 43.807", "Si -6.154 -5.657 44.156", "Ni -6.238 -4.529 46.114", "Ni -2.401 -3.083 45.249", "Ni -7.674 -6.712 45.652", "Ni -7.664 -0.444 46.541", "Si -5.388 -0.549 46.372", "Si -7.871 -2.681 45.988", "Si -4.686 -2.970 45.441", "Si -2.190 -0.852 45.811", "Ni -6.103 -7.425 47.774", "Ni -9.992 -5.993 46.878", "Ni -3.708 -1.890 47.295", "Ni -7.546 -3.368 48.157", "Si -5.256 -3.448 47.947", "Si -7.769 -5.586 47.597", "Si -4.566 -5.883 47.070", "Si -2.070 -3.748 47.424", "Ni -2.148 -2.631 49.382", "Ni -6.016 -1.234 48.583", "Ni -3.585 -4.796 48.889", "Ni -7.429 -6.209 49.739", "Si -5.136 -6.325 49.672", "Si -3.794 -0.761 49.282", "Si -0.596 -1.090 48.730", "Si -9.651 -6.663 49.068", "Ni -9.743 -5.500 51.006", "Ni -5.883 -4.088 50.078", "Ni -11.156 -7.694 50.548", "Ni -3.463 -1.415 51.402", "Si -1.179 -1.526 51.226", "Si -3.678 -3.651 50.865", "Si -8.166 -3.949 50.406", "Si -5.636 -1.890 50.810", "Ni -5.782 -0.709 52.641", "Ni -5.796 -6.973 51.775", "Ni -7.215 -2.888 52.171", "Ni -3.351 -4.323 53.036", "Si -8.767 -4.435 52.861", "Si -3.566 -6.560 52.499", "Si -8.080 -6.862 51.951", "Si -5.581 -4.737 52.312"], "doped": ["Si -7.377 -7.694 7.691", "Si -7.724 -5.769 8.977", "Si -1.945 -1.926 10.338", "Si -5.754 -7.702 11.699", "Si -7.678 -3.858 13.060", "Si -7.677 -1.935 14.422", "Si -5.751 -5.790 15.784", "Si -5.748 -3.867 17.147", "Si -11.227 -7.695 7.691", "Si -3.875 -5.770 8.977", "Si -5.795 -1.926 10.338", "Si -9.603 -7.702 11.699", "Si -3.828 -3.858 13.060", "Si -3.827 -1.935 14.423", "Si -9.601 -5.790 15.784", "Si -9.597 -3.867 17.147", "Si -3.527 -3.844 7.692", "Si -3.876 -1.919 8.977", "Si -9.644 -5.776 10.338", "Si -9.604 -3.852 11.698", "Si -7.678 -7.708 13.061", "Si -7.677 -5.784 14.422", "Si -1.901 -1.940 15.785", "Si -5.748 -7.716 17.146", "Si -7.377 -3.844 7.692", "Si -7.725 -1.919 8.977", "Si -5.794 -5.776 10.338", "Si -5.754 -3.852 11.698", "Si -11.527 -7.708 13.060", "Si -3.827 -5.784 14.422", "Si -5.751 -1.940 15.785", "Si -9.597 -7.716 17.147", "H -5.904 -7.695 7.487", "H -7.946 -7.692 6.319", "H -9.753 -7.694 7.490", "H -4.094 -7.695 6.318", "H -4.093 -3.845 6.319", "H -2.054 -3.844 7.492", "H -5.904 -3.844 7.489", "H -7.947 -3.843 6.320", "Si -11.521 -7.720 18.509", "Si -3.819 -5.798 19.873", "Si -5.743 -1.953 21.231", "Si -9.590 -7.733 22.598", "Si -3.814 -3.882 23.956", "Si -3.810 -1.964 25.326", "Si -9.581 -5.815 26.665", "Si -9.581 -3.914 28.051", "Si -7.665 -7.721 29.404", "Si -7.671 -7.721 18.509", "Si -7.669 -5.799 19.873", "Si -1.892 -1.954 21.231", "Si -5.739 -7.733 22.595", "Si -7.662 -3.882 23.959", "Si -7.665 -1.964 25.331", "Si -5.733 -5.818 26.676", "Si -5.734 -3.901 28.044", "Si -11.494 -7.742 29.400", "Si -7.672 -3.873 18.509", "Si -7.668 -1.949 19.869", "Si -5.743 -5.803 21.236", "Si -5.740 -3.877 22.595", "Si -11.515 -7.739 23.961", "Si -3.811 -5.810 25.312", "Si -5.734 -1.968 26.689", "Si -9.579 -7.729 28.032", "Si -3.811 -3.929 29.408", "Si -3.822 -3.873 18.510", "Si -3.818 -1.949 19.870", "Si -9.592 -5.805 21.237", "Si -9.588 -3.879 22.596", "Si -7.662 -7.740 23.958", "Si -7.656 -5.813 25.311", "Si -1.890 -1.972 26.701", "Si -5.732 -7.734 28.050", "Si -7.652 -3.908 29.414", "Si -7.661 -5.814 30.810", "Si -1.881 -1.938 32.069", "Si -1.988 -0.128 33.587", "Si -7.664 -3.852 34.733", "Si -7.109 -2.045 36.218", "Si -3.825 -5.850 30.802", "Si -5.685 -2.015 32.084", "Si -5.693 -0.093 33.432", "Si -3.796 -3.525 34.916", "Si -3.793 -1.975 30.709", "Si -9.600 -5.798 32.165", "Si -1.929 -3.798 33.466", "Si -3.911 -0.307 35.005", "Si -7.811 -5.786 36.015", "Si -7.632 -1.969 30.750", "Si -5.742 -5.878 32.201", "Si -5.667 -3.920 33.503", "Si -11.487 -8.022 34.703", "Bi -10.556 -6.097 36.292", "Ni -6.896 -5.352 38.027", "Ni -3.099 -3.754 37.158", "Ni -7.971 -7.578 37.466", "Ni -8.198 -1.367 38.277", "Si -5.882 -1.181 38.256", "Si -8.537 -3.614 37.713", "Si -5.320 -3.975 37.360", "Si -2.669 -1.633 37.600", "Ni -2.848 -0.640 39.619", "Ni -10.659 -6.879 38.811", "Ni -4.349 -2.727 39.102", "Ni -8.164 -4.204 39.974", "Si -5.855 -4.319 39.835", "Si -8.412 -6.466 39.422", "Si -5.217 -6.769 38.875", "Si -2.723 -4.617 39.241", "Ni -2.743 -3.496 41.202", "Ni -6.582 -2.085 40.343", "Ni -4.194 -5.696 40.758", "Ni -8.030 -7.086 41.619", "Si -5.740 -7.236 41.433", "Si -4.381 -1.634 41.093", "Si -1.164 -1.973 40.502", "Si -10.235 -7.543 40.932", "Ni -6.491 -4.971 41.991", "Ni -7.910 -0.891 42.390", "Si -8.781 -4.856 42.162", "Si -6.272 -2.733 42.537", "Ni -4.703 -2.002 36.400", "Ni -10.329 -6.408 42.877", "Ni -4.044 -2.326 43.253", "Si -1.766 -2.428 43.056", "Si -4.253 -4.558 42.702", "Ni -6.367 -1.597 44.495", "Ni -2.528 -0.176 43.622", "Ni -7.805 -3.778 44.015", "Ni -3.935 -5.214 44.878", "Si -9.348 -5.324 44.710", "Si -4.150 -7.457 44.360", "Si -4.807 -0.067 43.807", "Si -6.161 -5.641 44.159", "Ni -6.242 -4.515 46.113", "Ni -2.408 -3.070 45.246", "Ni -7.680 -6.701 45.653", "Ni -7.671 -0.432 46.539", "Si -5.396 -0.537 46.372", "Si -7.877 -2.669 45.990", "Si -4.692 -2.955 45.438", "Si -2.197 -0.839 45.809", "Ni -6.107 -7.417 47.775", "Ni -9.998 -5.981 46.878", "Ni -3.715 -1.878 47.295", "Ni -7.551 -3.361 48.158", "Si -5.259 -3.438 47.947", "Si -7.772 -5.577 47.597", "Si -4.573 -5.873 47.068", "Si -2.075 -3.736 47.423", "Ni -2.151 -2.622 49.383", "Ni -6.019 -1.227 48.583", "Ni -3.588 -4.789 48.887", "Ni -7.431 -6.201 49.737", "Si -5.137 -6.320 49.673", "Si -3.797 -0.753 49.285", "Si -0.598 -1.083 48.729", "Si -9.655 -6.656 49.066", "Ni -9.743 -5.500 51.006", "Ni -5.885 -4.084 50.078", "Ni -11.156 -7.691 50.547", "Ni -3.463 -1.415 51.402", "Si -1.179 -1.526 51.226", "Si -3.678 -3.651 50.865", "Si -8.168 -3.945 50.406", "Si -5.638 -1.887 50.810", "Ni -5.782 -0.709 52.641", "Ni -5.796 -6.973 51.775", "Ni -7.215 -2.888 52.171", "Ni -3.351 -4.323 53.036", "Si -8.767 -4.435 52.861", "Si -3.566 -6.560 52.499", "Si -8.080 -6.862 51.951", "Si -5.581 -4.737 52.312"]}, "notes_on_the_results": {"warnings": ["In r²SCAN a site about halfway to the interior of Si differs from the like site there by −0.11 eV, so that reference depends on its depth or its neighbours.", "In r²SCAN the segregation energy from Si changes by +0.15 eV at the lower density, so the main value isn't a lone dopant's."]}, "run_times": ["r²SCAN relaxation in our DFT code, 37 runs (176 to 177 atoms): 187 to 613 s each on 16 vCPUs (AMD EPYC).", "search of the dopant's sites with the learned potential PET-MAD (176 atoms): 673 s on 16 vCPUs (Intel Xeon).", "r²SCAN single point in our DFT code, 27 runs (2 to 176 atoms): 3 to 691 s each on 16 vCPUs (AMD EPYC, Intel Xeon).", "HSE06 single point in our DFT code, 6 runs (176 atoms): 554 to 1,401 s each on 60 vCPUs (AMD EPYC, Intel Xeon).", "HSE06 single point in our DFT code, 6 runs (176 atoms): 443 to 503 s each on 32 vCPUs (AMD EPYC).", "run in our DFT code that needed a larger machine, 4 runs (528 atoms): 556 to 1,059 s each on 32 vCPUs (AMD EPYC).", "r²SCAN relaxation in our DFT code, 4 runs (528 atoms): 525 to 962 s each on 60 vCPUs (Intel Xeon).", "r²SCAN single point in our DFT code, 4 runs (528 atoms): 433 to 984 s each on 60 vCPUs (Intel Xeon).", "r²SCAN band edges of a bulk crystal in our DFT code, 2 runs (2 atoms): 5 s each on 16 vCPUs (AMD EPYC).", "HSE06 band edges of a bulk crystal in our DFT code (2 atoms): 7 s on 16 vCPUs (AMD EPYC)."]}